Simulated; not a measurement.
{"material": "amorphous Y₂O₃", "defect": "Zr in place of Y", "method": "These results are calculated by density functional theory, in the hybrid HSE06 unless a key names another functional. The film is modelled by 6 periodic cells, with no surface, which were chosen from 12 for a low energy and a wide gap. First the learned potential PET-MAD-S 1.6 quenched them from the melt at about 600 K/ps, with springs to keep hot anions from pairing. r²SCAN then aged each by keeping whichever of over 100 local disturbances lowered it, and r²SCAN+rVV10 relaxed it to zero stress. Plain r²SCAN then relaxed its atoms once more. Each site is a random Y atom of a cell. The film only relaxes about the defect, and isn't melted or annealed with it, so an impurity that was there during growth may be bonded otherwise. Our plane-wave PAW DFT code relaxed each charge at fixed volume and spin, first in r²SCAN (500 eV) from distorted starts and from the neighbouring charges' structures, and then in HSE06 (450 eV) from the best of those, at the k-point (¼, ¼, ¼), with Γ too for the band edges. Spin–orbit coupling and zero-point motion are left out. Charged cells have Kumagai and Oba's correction, and vertical levels that of Gake et al., both in our own code, with the film's dielectric constants from perturbation theory in r²SCAN, at Γ in one to three of its cells.", "known_error": "In our tests, mostly on vacancies, H and main-group guests in oxides and nitrides, a site's thermodynamic level in HSE06 moved by 0.05 eV in VASP at the same structures (root mean square), by 0.2 in a cell four times as large, and by 0.2 with 60% more starts, which moved a mean of six sites by 0.1. Most hardly moved, and a few by 1 eV or more. Those starts moved HSE06's vertical levels by 0.4 eV, and formation energies in both HSE06 and r²SCAN by 0.2, apart from two sites in Si₃N₄. Where we compared them, HSE06's gaps of such cells lay from about 1.5 eV under measured ones (SiO₂ and AlN) to about 1 over (Nb₂O₅), so whether a level near an edge is in a real film's gap isn't settled.", "check_against_measurements": "In HSE06, eleven vertical levels in amorphous oxides were 0.9 eV from measured absorption, photoemission and detrapping energies (root mean square), which misses our bar of 0.6, though an absorption also has the attraction that these leave out. The error in a change was 1.2 eV, against 2.1 for predicting none. HSE06's thermodynamic levels in two silicate glasses failed against redox potentials in melts: under 80% of pairs were in order, and changes were worse than predicting none. A melt compensates each charge and these cells don't, and the errors follow the defect's charge, by about 1 eV for each unit.", "definitions": "A level is the Fermi level at which two relaxed charges are equal in energy, whatever barrier lies between them. A vertical level keeps the atoms of its first charge, and has no attraction between electron and hole. Each method's edges are its own highest filled and lowest empty levels of the same cell with nothing added. They can be tail states, and they and the film's own traps can lie on the miscoordinated atoms that a fast quench leaves. U is the level at which a charge gains an electron less that at which it loses one. It is given only at sites where every carrier is on or beside the defect, and the spin on the Zr changes in both steps with no bond between anions made or broken, so its mean needn't be the difference of the mean levels. A carrier counts as spread if under about half of it lies in a sphere of 15 atoms' volume. So small a cell can't hold a shallow, hydrogen-like state. A state with no unpaired electron is spin-restricted. Each method has its own state of each charge, which is the lowest that it found, except that one with a spread carrier has to be 0.7 eV lower to count, and one with a carrier trapped elsewhere 0.5 eV. Charges that weren't tried can be lower, as the film itself can trap further carriers. A bond is any contact within 0.45 Å of the covalent radii's sum that no third atom bridges at over 80°. Formation energies have the Fermi level at the method's own valence edge, and exchange atoms with ω-Zr and hcp Y. They leave out what the glass itself gained, where undoing the defect shows a gain. If the Zr held all the change, its formal valence would be the charge plus 3. An atom's spin or share is that in its Voronoi cell.", "charges_tried": ["+1", "0", "−1"], "site": "1 of 6", "place_angstrom": [10.53, 0.22, 10.05], "bonds_of_the_Y_that_was_there_in_r2scan": "O at 2.22, O at 2.28, O at 2.32, O at 2.37, O at 2.41, O at 2.76, O at 2.83 Å", "the_host_cells_atoms_by_number_of_bonds_in_r2scan": {"O": {"3": 5, "4": 50, "5": 8}, "Y": {"5": 7, "6": 25, "7": 10}}, "structure_before_relaxing_made_from_the_r2scan_host": {"lattice_angstrom": [[11.447, -0.63, -0.244], [-0.638, 11.466, -0.022], [-0.244, -0.023, 11.673]], "positions_angstrom": {"O1": [-1.3, 8.05, 9.41], "O2": [4.0, 6.81, 1.07], "O3": [8.8, 2.86, 5.85], "O4": [5.78, 7.63, 10.73], "O5": [1.81, 8.59, 10.9], "O6": [0.43, 0.44, 5.36], "O7": [6.65, 5.48, 5.06], "O8": [5.07, 10.52, 9.45], "O9": [8.83, 3.55, 8.6], "O10": [-0.7, 9.16, 1.56], "O11": [3.19, 5.46, 10.07], "O12": [2.24, 10.98, 5.9], "O13": [8.28, -0.29, 6.14], "O14": [6.26, 0.09, 3.66], "O15": [3.52, 0.38, 0.17], "O16": [0.03, 3.44, 5.48], "O17": [-0.06, -0.43, 8.0], "O18": [3.64, 8.21, 5.31], "O19": [1.57, 3.21, 3.0], "O20": [1.84, 8.87, 2.62], "O21": [0.8, 0.23, 2.47], "O22": [4.72, 2.77, 2.0], "O23": [3.01, 5.08, 6.77], "O24": [7.94, 8.95, 0.89], "O25": [8.37, 0.71, 9.54], "O26": [5.53, 4.9, 7.53], "O27": [2.99, 2.26, 8.83], "O28": [9.39, 0.52, 3.33], "O29": [6.64, 1.1, 11.92], "O30": [5.51, 8.12, 3.34], "O31": [0.7, 2.22, -0.08], "O32": [1.08, 6.11, 1.84], "O33": [-0.35, 8.97, 4.67], "O34": [5.81, 2.56, 5.43], "O35": [0.27, 5.18, 10.81], "O36": [4.89, 10.85, 6.35], "O37": [9.27, 5.97, 3.02], "O38": [9.59, -0.06, 0.45], "O39": [6.35, 5.49, 1.85], "O40": [11.61, 1.63, 8.48], "O41": [9.11, 3.28, -0.02], "O42": [0.09, 5.55, 8.01], "O43": [2.23, 10.83, 8.69], "O44": [5.15, 9.82, 0.6], "O45": [5.81, 1.82, 8.56], "O46": [5.98, 4.23, 10.79], "O47": [6.59, 8.0, 6.32], "O48": [10.36, 3.0, 2.43], "O49": [-0.21, 10.53, -0.76], "O50": [1.36, 8.22, 7.58], "O51": [3.91, 5.42, 4.12], "O52": [2.92, 2.34, 5.83], "O53": [8.22, 9.22, 4.02], "O54": [7.69, 6.01, 8.68], "O55": [8.14, 9.51, 9.65], "O56": [3.49, 0.3, 3.05], "O57": [7.76, 3.11, 3.06], "O58": [9.33, 6.18, -0.13], "O59": [0.42, 6.11, 4.71], "O60": [4.09, 7.62, 8.34], "O61": [9.28, 5.51, 5.91], "O62": [2.62, 3.92, 0.46], "O63": [9.37, 8.07, 6.42], "Y64": [1.16, 10.48, 4.11], "Y65": [1.22, 10.2, 0.86], "Y66": [7.77, 1.39, 4.68], "Y67": [0.34, 4.14, 1.16], "Y68": [1.62, 0.89, 7.28], "Y69": [4.86, 6.48, 6.02], "Y70": [3.28, 9.46, 7.07], "Y71": [6.36, 11.52, 7.91], "Y72": [11.13, 6.74, 6.16], "Y73": [5.57, 5.92, 9.46], "Y74": [9.8, 5.29, 9.64], "Y75": [4.41, 0.82, 4.96], "Y76": [7.59, 4.46, 6.9], "Y77": [2.62, 1.95, 1.62], "Y78": [8.35, 4.93, 1.28], "Y79": [1.99, 4.41, 4.89], "Y80": [5.32, 0.27, 1.66], "Y81": [4.69, 4.58, 0.61], "Y82": [-2.12, 10.66, 2.46], "Y83": [8.75, 1.7, 1.48], "Y84": [0.02, 1.93, 3.84], "Y85": [0.39, 9.52, 9.13], "Y86": [10.55, 3.02, 7.24], "Y87": [8.13, 7.09, 4.72], "Y88": [9.85, 4.14, 4.25], "Y89": [2.1, 6.53, 0.02], "Y90": [3.43, 7.42, 3.22], "Y91": [7.4, 2.61, 10.11], "Y92": [9.57, 10.1, 5.76], "Y93": [6.12, 7.79, 1.3], "Y94": [7.08, 10.56, -0.57], "Y95": [2.21, 6.3, 8.28], "Y96": [4.32, 3.16, 7.29], "Y97": [4.16, 0.7, 9.82], "Y98": [1.54, 3.42, 10.1], "Y99": [4.05, 8.82, 10.4], "Y100": [8.08, 8.0, 8.1], "Y101": [6.09, 9.63, 4.83], "Y102": [5.78, 4.07, 3.63], "Y103": [9.33, 8.27, 11.15], "Y104": [-0.12, 7.55, 2.96], "Zr105": [10.53, 0.22, 10.05]}}, "gap_in_hse06_ev": 5.4, "gap_in_r2scan_ev": 4.39, "levels": [{"charges": "+1/0", "above_valence_edge_in_hse06_ev": 5.29, "below_conduction_edge_in_hse06_ev": 0.11, "above_valence_edge_in_r2scan_ev": 3.93}, {"charges": "0/−1", "above_valence_edge_in_hse06_ev": 4.34, "below_conduction_edge_in_hse06_ev": 1.06, "above_valence_edge_in_r2scan_ev": 3.99, "notes_on_hse06": ["Here a carrier lies mainly on the film's atoms beyond the defect's first neighbours at charge −1, in a trap that the film has anyway or that the defect made."]}, {"charges": "+1/−1", "above_valence_edge_in_hse06_ev": 4.82, "below_conduction_edge_in_hse06_ev": 0.59, "above_valence_edge_in_r2scan_ev": 3.96, "notes_on_hse06": ["Here a carrier lies mainly on the film's atoms beyond the defect's first neighbours at charge −1, in a trap that the film has anyway or that the defect made."]}], "vertical_levels": [{"from_charge": "0", "to_charge": "+1", "above_valence_edge_in_hse06_ev": 3.92, "below_conduction_edge_in_hse06_ev": 1.48}], "states_in_hse06": [{"charge": "+1", "unpaired_electrons": 0, "lowest_of_the_charges_tried_at_fermi_levels": "below 4.82 eV", "formation_energy_in_r2scan_ev": -1.96, "correction_included_in_hse06_ev": 0.1, "bonds_of_the_added_Zr": "O at 1.98, O at 2.06, O at 2.12, O at 2.14, O at 2.15 Å", "unpaired_electrons_tried_in_either_method": [0], "starts": {"HSE06": 2, "r²SCAN": 8}, "largest_force_ev_per_angstrom": 0.021, "relaxed_positions_of_atoms_that_moved_over_0.15_angstrom": {"O11": [3.06, 5.54, 10.14], "O17": [0.08, -0.65, 7.74], "O18": [3.5, 8.07, 5.35], "O31": [0.25, 2.38, -0.14], "O32": [1.26, 6.2, 1.98], "O35": [0.18, 5.31, 11.07], "O40": [11.42, 1.34, 8.62], "O41": [8.9, 3.38, -0.04], "O42": [0.39, 4.9, 8.41], "O46": [5.74, 4.13, 10.63], "O49": [-0.32, 10.75, -0.86], "O55": [8.0, 9.45, 9.59], "O61": [9.39, 5.58, 6.01], "O62": [2.56, 3.71, 0.39], "Y67": [0.5, 4.23, 1.31], "Y72": [11.16, 6.96, 6.0], "Y74": [9.72, 5.22, 9.82], "Y77": [2.73, 1.93, 1.74], "Y86": [10.49, 2.8, 7.32], "Y88": [9.97, 4.21, 4.35], "Y89": [2.06, 6.68, 0.02], "Y98": [1.34, 3.5, 10.03], "Zr105": [10.45, 0.36, 10.27]}}, {"charge": "0", "unpaired_electrons": 1, "carriers": "on or beside the defect", "formation_energy_in_r2scan_ev": 1.97, "bonds_of_the_added_Zr": "O at 2.08, O at 2.15, O at 2.18, O at 2.20, O at 2.20 Å", "atoms_with_most_spin": [{"atom": "Zr105", "spin": 0.53}], "other_minima": [{"uncorrected_energy_over_this_in_hse06_ev": -0.44, "unpaired_electrons": 1, "carriers": "some trapped elsewhere in the film"}], "unpaired_electrons_tried_in_either_method": [1], "starts": {"HSE06": 3, "r²SCAN": 11}, "largest_force_ev_per_angstrom": 0.036, "relaxed_positions_of_atoms_that_moved_over_0.15_angstrom": {"O4": [5.63, 7.52, 10.83], "O17": [0.09, -0.62, 7.75], "O18": [3.46, 8.04, 5.38], "O32": [1.24, 6.21, 1.97], "O35": [0.16, 5.27, 11.05], "O37": [9.35, 6.02, 3.14], "O40": [11.43, 1.45, 8.69], "O41": [8.88, 3.49, -0.08], "O42": [0.45, 4.93, 8.37], "O46": [5.71, 4.09, 10.57], "O49": [-0.33, 10.69, -0.78], "O55": [7.91, 9.37, 9.61], "O58": [9.29, 6.27, 0.03], "O61": [9.4, 5.57, 6.03], "Y67": [0.5, 4.23, 1.3], "Y72": [11.17, 6.96, 6.01], "Y74": [9.66, 5.21, 9.9], "Y78": [8.39, 4.95, 1.45], "Y83": [8.84, 1.75, 1.36], "Y86": [10.52, 2.85, 7.34], "Y88": [9.99, 4.2, 4.37], "Y98": [1.42, 3.54, 10.03], "Zr105": [10.48, 0.48, 10.36]}}, {"charge": "−1", "unpaired_electrons": 0, "carriers": "some trapped elsewhere in the film", "lowest_of_the_charges_tried_at_fermi_levels": "above 4.82 eV", "formation_energy_in_r2scan_ev": 5.96, "correction_included_in_hse06_ev": 0.1, "bonds_of_the_added_Zr": "O at 2.03, O at 2.06, O at 2.12, O at 2.12, O at 2.16 Å", "shortest_new_or_shortened_unbridged_contacts_between_the_films_cations": ["Y81–Y97 at 3.99 Å"], "trapped_pairs": [{"what": "a pair of electrons", "mainly_on": [{"atom": "Y97", "share": 0.2, "from_the_added_atom_angstrom": 5.1, "bonds": "O at 2.23, O at 2.24, O at 2.30, O at 2.36, O at 2.37, Y at 3.99 Å"}, {"atom": "Y81", "share": 0.19, "from_the_added_atom_angstrom": 6.3, "bonds": "O at 2.18, O at 2.21, O at 2.22, O at 2.37, O at 2.62, Y at 3.99 Å"}, {"atom": "Y98", "share": 0.15, "from_the_added_atom_angstrom": 3.5, "bonds": "O at 2.25, O at 2.29, O at 2.33, O at 2.37, O at 2.37, O at 2.56 Å"}, {"atom": "Y77", "share": 0.1, "from_the_added_atom_angstrom": 4.3, "bonds": "O at 2.14, O at 2.30, O at 2.32, O at 2.44, O at 2.51, O at 2.54, O at 2.85 Å"}]}], "other_minima": [{"uncorrected_energy_over_this_in_hse06_ev": 0.08, "unpaired_electrons": 2}, {"uncorrected_energy_over_this_in_hse06_ev": 0.5, "unpaired_electrons": 2}, {"uncorrected_energy_over_this_in_hse06_ev": 0.84, "unpaired_electrons": 2}, {"uncorrected_energy_over_this_in_hse06_ev": 0.98, "unpaired_electrons": 0, "carriers": "on or beside the defect"}], "unpaired_electrons_tried_in_either_method": [0, 2], "starts": {"HSE06": 6, "r²SCAN": 15}, "largest_force_ev_per_angstrom": 0.017, "relaxed_positions_of_atoms_that_moved_over_0.15_angstrom": {"O2": [3.88, 7.44, 1.06], "O4": [5.58, 7.73, 10.79], "O5": [1.65, 8.51, 10.86], "O8": [5.06, 10.58, 9.66], "O10": [-0.72, 9.11, 1.35], "O11": [3.29, 5.34, 10.07], "O15": [3.68, -0.27, 0.14], "O17": [0.02, -0.58, 7.74], "O18": [3.78, 8.37, 5.27], "O25": [8.61, 0.72, 9.61], "O27": [2.89, 2.21, 8.62], "O29": [6.77, 1.13, 11.99], "O30": [5.62, 7.93, 3.41], "O32": [0.96, 6.21, 1.77], "O33": [-0.72, 9.44, 4.15], "O37": [9.16, 5.96, 2.91], "O39": [6.16, 5.39, 1.76], "O40": [11.48, 1.53, 8.73], "O44": [5.42, 9.91, 0.87], "O46": [6.31, 4.39, 10.83], "O49": [-0.3, 10.75, -0.9], "O53": [8.05, 9.24, 3.98], "O55": [7.95, 9.45, 9.55], "O58": [9.24, 6.19, -0.26], "O59": [0.34, 6.25, 4.71], "O60": [4.09, 7.45, 8.1], "O62": [2.56, 4.14, 0.6], "O63": [9.42, 8.05, 6.22], "Y71": [6.39, 11.4, 8.02], "Y72": [11.05, 6.57, 6.29], "Y78": [8.2, 4.94, 1.09], "Y81": [4.73, 4.11, 0.37], "Y92": [9.58, 10.11, 5.59], "Y98": [1.71, 3.33, 10.17], "Y99": [3.88, 9.12, 10.94], "Y100": [8.15, 8.03, 7.94], "Zr105": [10.57, 0.4, 10.33]}}]}